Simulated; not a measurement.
{"property": "capture of carriers at a defect's level", "host": "wurtzite GaN", "formula": "GaN", "space_group": "P6_3mc", "defect": "B on a site of Ga next to Zn on a site of Ga", "symbol": "B_Ga–Zn_Ga", "level": "(0/-1)", "series": ["Capture at the levels of B_Ga–Zn_Ga in wurtzite GaN", "Capture at the (0/-1) level of B_Ga in wurtzite GaN, alone and with a neighbouring defect", "Capture at the (0/-1) level of Zn_Ga in wurtzite GaN, alone and with a neighbouring defect"], "method": "Every value is calculated by DFT, and not measured, in our plane-wave PAW DFT code. Each is under its method's name: the screened hybrid HSE06; DD-r²SCAN, which is r²SCAN with a share of 1/ε∞ = 0.184 of unscreened exact exchange; the middle-range hybrid HISS; or plain r²SCAN, whose gap is too narrow. The cell has 156 sites, on r²SCAN's lattice, with one mean-value k-point and smooth cutoffs centred on 480 eV (HSE06 and HISS) and 510 eV (DD-r²SCAN and r²SCAN). Each charge's start came from a search of many sites, shapes and spins in r²SCAN and HSE06, on an earlier build. HSE06 relaxed those starts. To find two states that a downhill path joins, one charge's structure is then given the other charge and relaxed. Each method relaxed both states at those spins, and followed each along the line through the minima, with closed shells kept unpolarised. Lower electronic states were searched for at both minima's structures, and not at the other points. The points take a looser SCF tolerance than the default, which moved a test's energy by under 0.2 meV. Where the carrier leaves its orbital on the defect, the difference of the two curves is extended as a straight line. Levels have Kumagai and Oba's correction (Phys. Rev. B 89, 195205), and count from that method's own band edges. The ions beyond the cell are added, as a second vibration that a point charge displaces, to the relaxation energies, Huang–Rhys factors, light, barriers and cross-sections. Cross-sections follow Alkauskas, Yan and Van de Walle (Phys. Rev. B 90, 075202), on each method's anharmonic curves. All take HSE06's electron–phonon coupling with the bands within 26 meV of the edge, uncorrected for the cell's charge, and a point charge's Sommerfeld factor at HSE06's harmonic mean mass. That analysis is by our own code. There is no spin–orbit coupling, dispersion term, vibrational entropy or narrowing of the gap by vibrations.", "lab_check": {"result": "This kind missed most of the marks that were set before it was compared with measurements. Only its levels passed. The figures are HSE06's, mostly for Si, Ge and GaN, and no gate oxide or silicon nitride was checked.", "levels": "Passed in HSE06 and DD-r²SCAN, and missed in the other two. 55 of 57 were found, and missed by 0.13 eV on average (10% of the gap), and by up to 0.67. DD-r²SCAN's missed by 0.13, HISS's by 0.18 and r²SCAN's by 0.28. Differences within a host missed by 0.14 eV, which is 90% of their mean size, though those over 0.2 eV had the right sign in 93% of pairs. The only three in oxides (Ga₂O₃ and ZnO) were all about 0.4 eV too shallow (34 to 71% of their depth). HSE06's gaps of GaN and AlN are 8% too narrow, and the other hybrids' 5 to 16% too wide. Oxides' gaps may be further off.", "relaxation_energies": "Missed. 20 were too large by 0.17 eV on average (53% of the measured mean), as an offset and not a factor, and the other hybrids' were larger still. In GaN about 0.07 eV of that comes from how the measured ones are defined. Changes within a host were good to 28%, and those over 0.1 eV had the right sign in 96% of pairs. Ten phonon energies were 37% too low, largely as they leave out the ions beyond the cell.", "light": "Missed. All 16 energies were too low, by 0.45 eV on average (17%; DD-r²SCAN's missed by 12% and HISS's by 11%) and by up to 1.3 in ZnO, though changes over 0.2 eV within a host all had the right sign. Ten widths in GaN were within 11% on average, but their order was unreliable.", "cross_sections": "Missed badly. 30 of 44 got a value. The 16 that release under three times their relaxation energy were off by a median factor of 10, and by up to 10⁵. The other 14 were off by a median factor of about 6,000, and by up to 10¹⁰ or more, nearly all too low, as were all 7 at attractive centres.", "barriers": "Missed. The cross-sections' own had a value for only 11, which missed by 0.02 eV on average, or as much as their size. Of the 16 classical barriers on the curves, 8 were under 0.1 eV, and the rest were 0.12 to 2.3 eV. So a high barrier or a small cross-section here doesn't show that the real capture is slow."}, "known_error": "A random sample, of 69 levels of 25 defects, was repeated in HSE06 in a cell about twice as large, at one k-point. In gaps over 2 eV the levels moved by 0.3% of the gap on average, the relaxation energies by 1.5% of their mean and the barriers by 5% of theirs. In narrower gaps those were 1.3%, 7% and 27%, the last mostly in a few cases. Cross-sections typically moved under twofold, but at worst by over 10⁵ (in Ge). By the later, fuller set of those repeats, about one in nine distances between the minima, and one in seven Huang–Rhys factors, moved by 10% or more. Searching 26 crossings in all coordinates changed their barriers by about 20% of their mean, and lowered 5 by over 0.1 eV. In a small cell, VASP's HSE06 repeated 172 sums of the two relaxation energies to 0.3% of their mean in the wider gaps, and to 0.5% in the narrower. In one more it ended in another electronic state, and was 55% higher. A barrier that rests on an extended curve is rough. Searching 61 defects again, with three times the random moves, found a lower state at 7 of their 183 stable charges (4%).", "definitions": "Q is the mass-weighted distance along the straight line from the higher charge's minimum (x = 0) to the lower's (x = 1). A charge's relaxation energy is its energy at the other's structure above its own minimum. Its phonon energy is from the cell's curvature along Q about that minimum, and its Huang–Rhys factor counts the phonons in its relaxation. A barrier on the curves is the least classical energy at which the two states meet, with the carrier at its band's edge. Tunnelling or a crossing off the line can make a real activation energy far lower, and a repulsive centre's field adds to it. Marcus's is (released − λ)²/4λ, for the mean relaxation energy λ, where the two are within twofold. A capture is inverted if it releases more than the final charge's relaxation energy. Light's energies are vertical ones, between the level and that band's edge. They're given where they lie in the gap and both charges keep the carrier on the defect, and don't show that it glows. A width is at half height, for a Gaussian. It takes one vibration along the line for all those in the cell, and so is narrower than they would give wherever soft and stiff ones both take part. A cross-section is for direct capture by many phonons alone, into one final structure, and is the coefficient over √(3kT/m), with the density-of-states mass. It leaves out capture through excited or hydrogen-like states, other vibrations, Auger capture and light, so a real one can be far larger. The carrier is taken to be in its band, though many oxides trap holes by themselves. A host's atom between the sites, with an empty site beside it, has sometimes just swung aside by about 1 Å, with its bonds whole. A small v is a vacancy.", "notes_with_values_in_HSE06_unless_they_name_another_method": ["Some of these results are doubtful; see the notes after them."], "band_gap_eV": {"HSE06": 3.21, "DD-r²SCAN": 3.69, "HISS": 4.06, "r²SCAN": 2.36}, "level_above_valence_band_eV": {"HSE06": 0.56, "DD-r²SCAN": 0.95, "HISS": 1.15, "r²SCAN": 0.08}, "distance_between_the_minima_u½Å": {"HSE06": 4.16, "DD-r²SCAN": 4.19, "HISS": 4.31, "r²SCAN": 3.94}, "longest_move_of_an_atom_Å": {"HSE06": 0.58, "DD-r²SCAN": 0.58, "HISS": 0.59, "r²SCAN": 0.55}, "part_of_each_relaxation_energy_from_ions_beyond_the_cell_eV": 0.14, "states": [{"charge": 0, "net_spin_μB": 1, "structure_in_HSE06": "One B lies 0.54 Å from a 4-fold site of Ga, with 3 N at 1.49 to 1.55 Å. One Zn lies on a 4-fold site of Ga, with 4 N at 2.01 to 2.14 Å. Those two atoms are 3.18 Å apart.", "relaxation_is_a_rough_one_from_an_extended_curve_in": "HSE06, DD-r²SCAN and r²SCAN", "relaxation_energy_eV": {"HSE06": 1.4, "DD-r²SCAN": 1.65, "HISS": 0.99, "r²SCAN": 0.94}, "phonon_energy_meV": {"HSE06": 35, "DD-r²SCAN": 37, "HISS": 38, "r²SCAN": 33}, "Huang_Rhys_factor": {"HSE06": 37.0, "DD-r²SCAN": 42.0, "HISS": 24.0, "r²SCAN": 26.0}}, {"charge": -1, "net_spin_μB": 0, "structure_in_HSE06": "One B lies on a 4-fold site of Ga, with 4 N at 1.60 to 1.70 Å. One Zn lies on a 4-fold site of Ga, with 4 N at 2.02 to 2.09 Å. Those two atoms are 3.11 Å apart.", "relaxation_energy_eV": {"HSE06": 1.25, "DD-r²SCAN": 1.19, "HISS": 1.21, "r²SCAN": 1.12}, "phonon_energy_meV": {"HSE06": 54, "DD-r²SCAN": 52, "HISS": 52, "r²SCAN": 52}, "Huang_Rhys_factor": {"HSE06": 22.0, "DD-r²SCAN": 22.0, "HISS": 22.0, "r²SCAN": 20.0}}], "electron_capture": {"reaction": "B_Ga–Zn_Ga(0) + e⁻ → B_Ga–Zn_Ga(-1)", "centre": "neutral", "energy_released_eV": {"HSE06": 2.66, "DD-r²SCAN": 2.74, "HISS": 2.91, "r²SCAN": 2.28}, "barrier_on_the_curves_eV": {"HISS": "over 2.5"}, "Marcus's_barrier_eV": {"HSE06": 0.33, "DD-r²SCAN": 0.31, "HISS": 0.74, "r²SCAN": 0.38}, "emitted_light_eV": {"HSE06": 1.4, "DD-r²SCAN": 1.55, "HISS": 1.7, "r²SCAN": 1.16}, "its_width_at_0_K_eV": {"HSE06": 0.36, "DD-r²SCAN": 0.36, "HISS": 0.36, "r²SCAN": 0.35}, "absorbed_light_that_frees_the_carrier_eV": {"HISS": 3.9}, "doubts_on_the_cross_section": "The coupling along the line is very weak, as it is where symmetry forbids it, so other vibrations, or a band just past the edge, may carry the capture.", "direct_multiphonon_cross_section_at_300_K_cm²": {"HSE06": "under 1e-24", "DD-r²SCAN": "under 1e-24", "HISS": "under 1e-24", "r²SCAN": "under 1e-24"}, "in_HSE06": {"coupling_eV_per_u½Å": 0.0016, "coupling_taken_at": "B_Ga–Zn_Ga(0)", "Sommerfeld_factor_at_300_K": 1.0}}, "hole_capture": {"reaction": "B_Ga–Zn_Ga(-1) + h⁺ → B_Ga–Zn_Ga(0)", "centre": "attractive", "energy_released_eV": {"HSE06": 0.56, "DD-r²SCAN": 0.95, "HISS": 1.15, "r²SCAN": 0.08}, "barrier_rests_on_an_extended_curve_in": "HSE06, DD-r²SCAN, HISS and r²SCAN", "barrier_on_the_curves_eV": {"HSE06": "0.1 to 0.3, by where the extension begins", "DD-r²SCAN": "0.0 to 0.2, by where the extension begins"}, "Marcus's_barrier_eV": {"HSE06": 0.11, "DD-r²SCAN": 0.04, "HISS": 0.0, "r²SCAN": 0.22}, "emitted_light_eV": {"HISS": 0.16}, "absorbed_light_that_frees_the_carrier_eV": {"HSE06": 1.81, "DD-r²SCAN": 2.14, "HISS": 2.36, "r²SCAN": 1.2}, "doubts_on_the_cross_section": "An attractive centre often captures much faster through its hydrogen-like states.", "direct_multiphonon_cross_section_at_300_K_cm²": {"HISS": 3.2e-15, "r²SCAN": 4.8e-18}, "in_HSE06": {"coupling_eV_per_u½Å": 0.059, "coupling_taken_at": "B_Ga–Zn_Ga(0)", "Sommerfeld_factor_at_300_K": 12.0}}, "agreement_between_methods": {"the_level_lies": {"in the gap's lower half": "HSE06, DD-r²SCAN, HISS and r²SCAN"}, "the_lower_barrier_on_the_curves_is": {"the hole's": "HISS and r²SCAN"}, "the_electron's_capture_is": {"inverted": "HSE06, DD-r²SCAN, HISS and r²SCAN"}, "the_hole's_capture_is": {"not inverted": "HSE06, DD-r²SCAN and r²SCAN", "inverted": "HISS"}, "range_of_λ_among_the_hybrids_as_percent_of_its_mean": 25}, "atoms_in_HSE06": {"orbital_that_takes_the_carrier": "By Löwdin's projections at x = 0.4 and one k-point, which can make like atoms differ, it has 55% on N7 (mostly p), and 10% on the half of the atoms that is furthest from the defect.", "bonds_and_near_distances_that_change_most_Å_from_0_to_-1": ["N7–B1 2.779 → 1.681", "N3–B1 1.546 → 1.698", "N2–B1 1.533 → 1.672", "N1–B1 1.487 → 1.596", "Ga2–N3 2.070 → 1.982", "Ga1–N7 1.940 → 2.007"], "columns": "atom | place at x = 0, in Å from the defect's middle | move to x = 1, in Å | moments at x = 0 and 1, in μB | Bader charges likewise", "nearest_atoms": ["B1 | -1.01 -1.22 0.07 | 0.44 -0.22 -0.18 | 0.01 0.00 | 2.22 2.17", "Zn1 | 1.01 1.22 -0.07 | -0.01 0.01 -0.02 | 0.00 0.00 | 1.13 1.12", "N2 | -1.97 -2.22 -0.60 | 0.04 -0.05 -0.04 | 0.01 0.00 | -1.87 -1.77", "N3 | -0.66 -1.42 1.56 | 0.10 -0.05 0.03 | 0.01 0.00 | -1.86 -1.76", "N4 | 1.03 1.30 1.94 | 0.01 0.00 -0.01 | 0.00 0.00 | -1.67 -1.68", "N5 | 2.69 0.35 -0.76 | 0.00 0.01 0.00 | 0.00 0.00 | -1.67 -1.68", "N6 | 1.03 3.15 -0.74 | 0.00 0.02 -0.01 | 0.00 0.00 | -1.67 -1.67", "N7 | 1.28 -2.52 -0.83 | -0.48 0.27 0.18 | 0.73 0.00 | -1.24 -1.77", "Ga1 | 2.70 -1.42 -0.09 | -0.15 -0.01 0.00 | 0.02 0.00 | 1.69 1.67", "Ga2 | 0.99 -2.35 2.38 | 0.01 0.00 0.04 | 0.00 0.00 | 1.69 1.67", "N8 | 4.26 -2.40 -0.74 | -0.09 0.02 0.01 | 0.04 0.00 | -1.68 -1.69"]}, "curves_in_HSE06": {"columns": "x | Q in u½Å | the cell's energy in eV above its own minimum, of B_Ga–Zn_Ga(0) | of B_Ga–Zn_Ga(-1). Brackets mark a point that the curve leaves out, as one charge's electrons are changing their state there or before it, and a dash one that wasn't obtained.", "points": ["-0.95 | -3.97 | 2.598 | 4.562", "-0.70 | -2.92 | 1.401 | 3.249", "-0.47 | -1.94 | 0.606 | 2.288", "-0.25 | -1.02 | 0.165 | 1.627", "0.00 | 0.00 | 0.000 | 1.111", "0.20 | 0.83 | 0.098 | 0.816", "0.40 | 1.66 | 0.342 | 0.579", "0.60 | 2.50 | (0.542) | 0.354", "0.80 | 3.33 | (0.424) | 0.130", "1.00 | 4.16 | (0.293) | 0.000", "1.23 | 5.13 | (0.741) | 0.475", "1.26 | 5.23 | (0.868) | 0.605", "1.35 | 5.62 | (1.699) | 1.455", "1.43 | 5.94 | (2.919) | 2.695"]}, "host_crystal": {"primitive_cell_Å": ["3.1839 0.0000 0.0000", "-1.5920 2.7574 0.0000", "0.0000 0.0000 5.1846"], "supercell_matrix": [[3, -1, 1], [-2, -3, 2], [1, -2, -2]], "nearest_image_Å": 12.6, "means_over_directions_in_r²SCAN": {"optical_permittivity": 5.43, "static_permittivity": 9.95, "mean_longitudinal_optical_phonon_meV": 91}, "masses_of_one_band_and_valley_in_HSE06": {"electron": {"density_of_states": 0.2, "harmonic_mean": 0.2}, "hole": {"density_of_states": 1.4, "harmonic_mean": 0.51}}}, "notes_on_the_results": {"notes_with_values_in_HSE06_unless_they_name_another_method": ["In HSE06, DD-r²SCAN, HISS and r²SCAN the carrier changes its orbital on the defect between the minima. The curves keep to one orbital, so barriers beyond that change are less sure.", "In HISS the bound on the electron's barrier holds only on this straight line. Two parabolas with the mean relaxation energy would cross at under half that height, so a bent path may be far lower."]}, "run_times": ["HSE06 relaxation and search for lower electronic states in our DFT code, 3 runs (156 atoms): 19 to 22 s each on one H100.", "HSE06 in our DFT code: both charges' relaxations, the points of both curves, and the searches for lower electronic states (156 atoms): 184 s on one H100.", "HSE06 relaxation of the perfect supercell, and band edges in the primitive cell, in our DFT code (156 atoms): 19 s on one H200.", "HSE06 electron–phonon couplings with the band edges in our DFT code (156 atoms): 88 s on one H100.", "DD-r²SCAN in our DFT code: both charges' relaxations, the points of both curves, and the searches for lower electronic states (156 atoms): 256 s on one H100.", "DD-r²SCAN relaxation of the perfect supercell, and band edges in the primitive cell, in our DFT code (156 atoms): 17 s on one H200.", "HISS in our DFT code: both charges' relaxations, the points of both curves, and the searches for lower electronic states (156 atoms): 242 s on one H100.", "HISS relaxation of the perfect supercell, and band edges in the primitive cell, in our DFT code (156 atoms): 28 s on one H200.", "r²SCAN in our DFT code: both charges' relaxations, the points of both curves, and the searches for lower electronic states (156 atoms): 877 s on 32 vCPUs (AMD EPYC 9755).", "r²SCAN relaxation of the perfect supercell, and band edges in the primitive cell, in our DFT code (156 atoms): 12 s on one H200."]}